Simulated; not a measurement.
{"formula": "TaMnAl", "space_group": "Imma", "property": "Bader charges", "method": {"name": "r²SCAN, with Bader's analysis of the density", "program": "our DFT code", "known_error": "In our tests on over 100 crystals, our DFT code's and VASP's mean charges of an element differed by 0.01 e in the median, and by about 0.3 e at most, in perchlorates, where our DFT code's match a calculation with all the electrons."}, "notes": ["A Bader charge is not an oxidation state: in a salt it's usually smaller, and in an alloy it also counts how the atoms share the space.", "Our own script averages the atoms' charges, and gives any maximum of the density on a bond between two like atoms of a non-metal or metalloid to those atoms.", "Electrons between the atoms, as in an electride, count as an atom's unless the density has a maximum there.", "The values leave out spin–orbit coupling.", "The remaining notes are on the crystal's structure and ground state.", "r²SCAN can give a metal moments that are too large, or that the real one lacks, and can choose the wrong order."], "structure": {"cell": {"a": 4.921, "b": 5.123, "c": 7.124}, "sites": [["Ta", "4e", 0, 0.25, 0.6307], ["Mn", "4c", 0.25, 0.25, 0.25], ["Al", "4a", 0, 0, 0]], "relaxed_in": "r²SCAN", "starting_structure": "a calculated one from the Alexandria database"}, "values": {"mean_charges_e": {"Ta": 0.36, "Mn": -1.27, "Al": 0.91}, "mean_basin_volumes_Å3": {"Ta": 17.9, "Mn": 17.4, "Al": 9.6}}, "ground_state": {"method": "r²SCAN", "program": "our DFT code", "energy_above_hull_meV_per_atom": 0, "magnetic_order": "antiferromagnetic"}, "run_times": {"this_property": ["Our DFT code, r²SCAN single point with Bader charges (12 atoms, 490 k-points, spin-polarised): 26 s on 16 vCPUs (AMD EPYC)."]}}